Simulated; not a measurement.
{"formula": "KNa2GdI6", "space_group": "C2", "property": "band gap", "method": {"name": "HSE06, without phonons or spin–orbit coupling, but for the values that name the coupling", "program": "dft", "known_error": "In our tests on ten ionic halides to which it gave 4 to 6 eV, HSE06 was 1.1 to 2.6 eV narrower than the measured band gap."}, "notes": ["The least direct gap is taken within one spin.", "That is with the moments along c, and is only an estimate, since a magnet's band edges may be other states in the two methods.", "Coordinates of k are in the reciprocal axes of the conventional cell.", "The remaining notes are on the crystal's structure and ground state.", "r²SCAN+rVV10 can choose the wrong magnetic order, or give one to a crystal that really has none."], "caution": "The crystal's structure or ground state is in some doubt; see the notes after the results.", "values": {"band_gap_eV": 4.14, "gap_type": "indirect", "valence_top_at": "Γ", "conduction_bottom_at": "zone-boundary point k = (0, 1, 0)", "least_direct_gap_eV": 4.27, "least_direct_gap_at": "zone-boundary point k = (0, 1, 0)", "band_gap_with_spin_orbit_eV": 3.65}, "structure": {"cell": {"a": 7.781, "b": 13.53, "c": 8.424, "beta": 108.77}, "sites": [["K", "2a", 0, 0, 0], ["Na", "2b", 0, 0.159, 0.5], ["Na", "2b", 0, 0.4944, 0.5], ["Gd", "2b", 0, 0.8282, 0.5], ["I", "4c", 0.2421, 0.9871, 0.7228], ["I", "4c", 0.2362, 0.6689, 0.7232], ["I", "4c", 0.2453, 0.8252, 0.2785]], "relaxed_in": "r²SCAN+rVV10", "starting_structure": "a calculated one, made by putting other elements into a structure from the Materials Project or the Crystallography Open Database and relaxing it with the learned potential PET-OMat"}, "ground_state": {"method": "r²SCAN+rVV10", "program": "dft", "energy_above_hull_meV_per_atom": 21, "band_gap_eV": 2.68, "band_gap_with_spin_orbit_eV": 2.19, "magnetic_order": "ferromagnetic", "kind_of_order_is_decided_in_this_method": false}, "notes_on_the_results": {"notes": ["Both edges belong to the majority spin.", "The gap with spin–orbit coupling is HSE06's, less the 0.49 eV that the coupling takes from the gap in r²SCAN+rVV10 on this structure.", "The remaining notes are on the crystal's structure and ground state.", "The magnetic order is undecided, since the lowest states are too close to rank with confidence. The spins lie 7.8 Å or more apart and hardly couple, so they would be paramagnetic at all but the lowest temperatures."]}, "run_times": {"this_property": ["HSE06 single point with band energies (10 atoms, 3×3×3 k-mesh, bands at 6 k-points, spin-polarised): 81 s on 16 vCPUs (Intel Xeon 6975P-C)."]}}